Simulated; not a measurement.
{"formula": "ZrTiAsP", "space_group": "P6_3mc", "property": "plasma frequency and Fermi velocity", "method": {"name": "r²SCAN", "program": "The DFT code and BoltzTraP2 26.3.1", "known_error": "In our tests on 28 metals, its plasma frequencies missed the measured ones by 13% in the median and were mostly too high, most of all in the magnets Fe and FeSn, at 1.7 and 2.6 times the measured."}, "notes": ["BoltzTraP2 interpolated the bands from 720 irreducible k-points. The sums over the Fermi surface are at 300 K, without spin–orbit coupling. The plasma frequency is Drude's, unscreened. All electrons are taken to have one mean free path λ, which isn't calculated. Correlations that make electrons heavier are left out."], "values": {"plasma_frequency_eV": 2.65, "rms_fermi_velocity_1e5_m_per_s": 3.86, "resistivity_times_mean_free_path_1e-16_ohm_m2": 29.0, "lowest_plasma_frequency_eV": 2.01, "highest_plasma_frequency_eV": 2.92, "resistivity_times_mean_free_path_along_best_axis_1e-16_ohm_m2": 24.9, "resistivity_times_mean_free_path_along_worst_axis_1e-16_ohm_m2": 43.2}, "structure": {"cell": {"a": 3.661, "c": 12.298}, "sites": [["Zr", "2b", "1/3", "2/3", 0], ["Ti", "2b", "1/3", "2/3", 0.2766], ["As", "2b", "1/3", "2/3", 0.6454], ["P", "2a", 0, 0, 0.3788]], "relaxed_in": "r²SCAN", "starting_structure": "a calculated one from the Open Quantum Materials Database"}, "ground_state": {"method": "r²SCAN", "program": "dft", "energy_above_hull_meV_per_atom": 13, "magnetic_order": "none"}, "notes_on_the_results": {"notes": ["The plasma frequency is 2.92 eV in the ab plane and 2.01 along c, with a root mean square of 2.65. On their own k-mesh, these sums have 0.32 states per eV and atom at the Fermi level.", "The resistivity times λ is 24.9 × 10⁻¹⁶ Ω m² in the ab plane and 43.2 along c, with a harmonic mean of 29.0."]}, "run_times": {"this_property": ["r²SCAN single point with band energies, 2 runs (8 atoms, 484 k-points): 20 s (bands at 63 k-points) and 30 s (bands at 148 k-points) on 4 vCPUs (AMD EPYC).", "r²SCAN single point with band energies, 5 runs (8 atoms, 484 k-points): from 9 s (bands at 325 k-points) to 20 s (bands at 320 k-points) on 16 vCPUs (AMD EPYC), summing to 77 s.", "BoltzTraP2, band interpolation and Boltzmann transport, 4 runs (8 atoms, 9 bands): from 4 s (148 irreducible k-points) to 7 s (720 irreducible k-points) on 4 vCPUs (Intel Xeon), summing to 21 s.", "Together these used 25 vCPU-minutes."]}}